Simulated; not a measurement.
{"formula": "AgCl2F2", "space_group": "P4/mbm", "property": "refractive index and optical absorption", "method": {"name": "r²SCAN+rVV10 by independent particles, moved to HSE06's gap, without excitons, local fields, phonons or spin–orbit coupling", "program": "dft", "known_error": "We have no test on magnets, and in our tests on 54 other crystals with direct gaps over 1.2 eV, it missed the refractive index measured below the gap by 3% on average."}, "notes": ["The onsets share the error of HSE06's gap. We have no test on such magnets, and in our tests on 44 magnetic insulators of 3d metals HSE06 missed the measured gap by 0.7 eV on average.", "The remaining notes are on the crystal's structure and ground state.", "Without a U, the gap in r²SCAN+rVV10 of a compound with moments on an open d shell can be several times too narrow.", "r²SCAN+rVV10 can choose the wrong magnetic order, or give one to a crystal that really has none."], "caution": "Some of these results are doubtful; see the notes after them.", "structure": {"cell": {"a": 5.674, "c": 5.631}, "sites": [["Ag", "2a", 0, 0, 0], ["Cl", "4h", 0.1243, 0.6243, 0.5], ["F", "4g", 0.3119, 0.8119, 0]], "relaxed_in": "r²SCAN+rVV10", "starting_structure": "a calculated one from the Alexandria database"}, "values": {"refractive_index_at_long_wavelengths": 2.24, "electronic_permittivity": 5.03, "refractive_index_at_589_nm": 2.94, "refractive_index_at_589_nm_by_polarisation": {"across c": 3.42, "along c": 1.6}, "birefringence_at_long_wavelengths": 0.926, "birefringence_at_589_nm": 1.813, "abbe_number": null, "onset_of_direct_absorption_at_1_per_μm_eV": 2.4, "onset_above_band_gap_eV": 0.36, "onset_of_direct_absorption_at_10_per_μm_eV": 2.44, "direct_absorption_at_589_nm_per_μm": 0, "efficiency_of_an_ideal_solar_cell_0.5_μm_thick_by_direct_absorption_percent": 11.8}, "ground_state": {"method": "r²SCAN+rVV10", "program": "dft", "energy_above_hull_meV_per_atom": 78, "magnetic_order": "antiferromagnetic"}, "notes_on_the_results": {"notes": ["Every transition is moved up by 1.62 eV, which makes the least direct gap 2.40 eV, as in HSE06. The band gap in HSE06 is 2.04 eV, and without phonons nothing is absorbed between the two.", "The transition across r²SCAN+rVV10's least direct gap, at A, is forbidden or nearly so: its Kane energy 2|p|²/m is under 0.01 eV. No transition at that point up to 3.0 eV higher has a mean Kane energy of 1 eV. But absorption is strong just above that gap, so the transition across the least direct gap doesn't describe the edge.", "Some polarisation reaches 1 per μm at 2.40 eV, and at 3.14 eV all of them do, a spread of 0.74 eV. By axis, it is first reached at 2.40 eV across c and 3.14 eV along c.", "Up to 9 eV, the mean ε₂, smoothed by 0.1 eV, has 5 peaks, of which the lowest in energy and the most prominent are 19 at 2.6 eV, 1.6 at 3.9 eV, 1.6 at 4.6 eV and 5.3 at 7.5 eV.", "The mean index rises by 2.1366 from 656 to 486 nm, for an Abbe number of 0.9, which doesn't count, since the crystal absorbs at or near those wavelengths.", "Sunlight (AM1.5G) offers 13.6 mA/cm² above the band gap of 2.04 eV, of which a film 500 nm thick on a mirror, with no reflection at its front, absorbs 7.4 by direct transitions. With only the radiative loss of a perfect absorber with that gap, a film's efficiency would be 11.8%. With so indirect a gap a real film also absorbs with a phonon's help, as silicon does, and could be far more efficient. That is as uncertain as the absorption near the edge.", "The shift exceeds the gap that it corrects, so the strength of the absorption near the edge is uncertain. Where that absorption is strong, the index is uncertain too, even at long wavelengths. In a magnet one shift for all transitions is crude, and those within an ion's own shell, which colour many such crystals, are missing. Local fields would lower the index and the absorption most for light polarised perpendicular to its layers. In our tests on four layered semiconductors, that index less the one within the layers was 0.2 to 0.6 too high, so a large birefringence may be half the real one, and a small one many times too small or of the wrong sign."]}, "run_times": {"this_property": ["HSE06 single point with band energies (10 atoms, 36 k-points, bands at 5 k-points, spin-polarised): 30 s on 16 vCPUs (Intel Xeon).", "r²SCAN+rVV10 single point with independent-particle optics (10 atoms, 200 k-points, 100-point k-mesh for the optics, 84 bands, k·p interpolation between the k-points, spin-polarised): 32 s on 16 vCPUs (Intel Xeon).", "r²SCAN+rVV10 single point with independent-particle optics (10 atoms, 200 k-points, 1 k-point for the optics, 15 empty bands, spin-polarised): 18 s on 16 vCPUs (Intel Xeon).", "Together these used 21 vCPU-minutes."]}}